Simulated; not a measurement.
{"formula": "Sr(NO3)2", "space_group": "Pa-3", "property": "relaxed structure and ground state", "method": {"name": "optB86b-vdW", "program": "VASP 6.6.1", "in_general": "The crystal is relaxed with density functional theory in VASP, a plane-wave PAW code, using optB86b-vdW, a nonlocal van der Waals functional, with spin. DFT starts from a learned potential's guess (PET-MAD or PET-OMat) where that lies near the starting structure, and from the starting structure too where the guess goes far. A few collinear magnetic orders are tried wherever a moment survives, and the relaxation keeps the starting symmetry unless such an order lowers it. All this is at 0 K, for perfectly ordered crystals, without zero-point energy, spin–orbit coupling or a Hubbard U. VASP gives the energies, forces and stresses, and our own optimiser moves the atoms and the cell, with the stress corrected for the finite cutoff."}, "structure": {"cell": {"a": 7.753}, "sites": [["Sr", "4a", 0, 0, 0], ["N", "8c", 0.3442, 0.3442, 0.3442], ["O", "24d", 0.0231, 0.7272, 0.7823]], "relaxed_in": "optB86b-vdW", "starting_structure": "a measured one from the Crystallography Open Database", "before_relaxation": {"space_group": "Pa-3", "cell": {"a": 7.781}, "sites": [["Sr", "4a", 0, 0, 0], ["N", "8c", 0.3451, 0.3451, 0.3451], ["O", "24d", 0.0246, 0.7262, 0.785]]}}, "values": {"volume_Å3_per_atom": 12.94, "density_g_per_cm3": 3.02, "formation_energy_eV_per_atom": -1.245, "band_gap_eV": 3.78, "least_direct_gap_eV": 3.78, "magnetic_order": "none"}, "measured": ["Measured at an unlisted temperature: a = 7.781 Å (Nowotny and Heger, Acta Crystallographica C, 1983; COD 9011344). The relaxed volume is 1.1% smaller. In the measured cell, the relaxed fractional coordinates put every atom within 0.03 Å of its measured place."], "notes_on_the_results": {"notes": ["Relaxed Sr(NO₃)₂: space group Pa-3, 36 atoms in the primitive cell, 12.94 Å³ per atom, 3.02 g/cm³", "Neighbours: Sr has 12 O (6 at 2.71 and 6 at 2.82 Å) [distorted SrO₁₂ cuboctahedron]. N has 3 O at 1.26 Å. O has 1 N at 1.26 Å and 2 Sr at 2.71 and 2.82 Å.", "Formation energy: −1.245 eV per atom, from fcc Sr (space group Fm-3m), N₂ molecules and O₂ molecules.", "Magnetism: no moments survive from a start with parallel spins.", "Band gap (optB86b-vdW): 3.78 eV, direct, at Γ."]}, "run_times": {"this_calculation": ["The learned potential PET-MAD, first guess at the structure, which DFT may not use (36 atoms): 12 s on 4 vCPUs (Intel Xeon).", "VASP, optB86b-vdW single point, 2 runs (36 atoms): 2.0 min (3×3×3 k-mesh, spin-polarised, light settings) and 2.6 min (54 k-points) on 32 vCPUs.", "The learned potential PET-OMat, finite-difference Hessian to precondition DFT's relaxation (36 atoms): 11 s on 4 vCPUs (AMD EPYC).", "VASP, optB86b-vdW relaxation (36 atoms, 3×3×3 k-mesh, 4 steps): 3.0 min on 32 vCPUs (AMD EPYC).", "VASP, optB86b-vdW single point with band energies (36 atoms, 3×3×3 k-mesh, bands at 24 k-points): 3.8 min on 32 vCPUs (AMD EPYC).", "Together these used 6.1 vCPU-hours."]}}